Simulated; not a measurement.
{"formula": "BaSrIrSi", "space_group": "R3m", "property": "optical response and colour of a metal", "method": {"name": "r²SCAN+rVV10", "program": "dft", "known_error": "In our tests on 21 metals, its reflectance near 633 nm missed the measured one by 4 percentage points in the median, but by 19 to 28 in copper, TiN and AuAl₂, and in an earlier test by 38 in VN."}, "notes": ["The spectrum is that of independent particles, without local fields or spin–orbit coupling. The free electrons' damping isn't calculated, but taken as 0.1 eV. The transitions between bands are smeared by 0.1 eV, and their lifetimes, which would smooth peaks and dips, are left out.", "A reflectance is a flat surface's at normal incidence, and the colour is that of its mirror reflection in daylight. They and ε are means over polarisations. The film is free-standing and has that mean ε, and the sunlight is AM1.5G. The sphere is far smaller than the wavelength, and a value for a range is a mean over photon energy. The dip is the lowest clear local minimum from 390 to 750 nm, and its place is only rough.", "Local fields would change ε most for light polarised perpendicular to its layers.", "The lowest plasmon is taken as the first energy at which ε₁ rises through zero with an ε₂ under 2, or under 5 if that zero is sharp. The strongest peak of energy loss can lie far higher. Over 8 eV ε₁ often grazes zero, so the plasmon can be many eV wide, and another zero could have counted. Its energy hasn't been tested against measurement."], "values": {"unscreened_plasma_energy_of_free_electrons_eV": 3.37, "least_unscreened_plasma_energy_over_polarisations_eV": 1.37, "polarisation_of_plasmon_and_onset": "across c", "lowest_plasmon_eV": 10.88, "interband_onset_eV": null, "reflectance_percent": {"450 nm": 42, "550 nm": 48, "633 nm": 45, "650 nm": 43}, "permittivity_at_633_nm": {"ε1": -0.62, "ε2": 12}, "dip_in_reflectance": {"wavelength_nm": 670, "reflectance_percent": 42}, "interband_ε2": {"0.5 eV": 53, "0.75 eV": 30, "1 eV": 18, "1.25 eV": 13, "1.5 eV": 9.2, "2 eV": 12, "3 eV": 5.9, "5 eV": 3.4}, "plasmonic_quality_−ε1/ε2_at_633_nm": 0.05, "colour_CIELAB": {"L*": 74, "a*": -4, "b*": 5, "C*": 6}, "sunlight_absorbed_by_an_opaque_piece_percent": 48, "daylight_through_a_10_nm_film_percent": 42, "width_of_hyperbolic_range_eV": 0.0, "absorption_of_a_small_sphere_in_water_um2_per_um3": {"400 to 700 nm": 28, "700 to 1350 nm": 9.3}, "mean_interband_ε2_from_800_to_2500_nm": 22}, "structure": {"cell": {"a": 4.176, "c": 26.054}, "sites": [["Ba", "3a", 0, 0, 0], ["Sr", "3a", 0, 0, 0.1696], ["Ir", "3a", 0, 0, 0.7535], ["Si", "3a", 0, 0, 0.4218]], "relaxed_in": "r²SCAN+rVV10", "starting_structure": "a calculated one from the Alexandria database"}, "ground_state": {"method": "r²SCAN+rVV10", "program": "dft", "energy_above_hull_meV_per_atom": 55, "magnetic_order": "none"}, "notes_on_the_results": {"notes": ["The free electrons' plasma energy is 3.37 eV (4.0 across c and 1.4 along c). The plasmon is given for light polarised across c, where the crystal conducts best. That polarisation's ε₁ first rises through zero at 3.90 eV, but with an ε₂ of 3.7 that is too damped to count as a plasmon. With such a loss a zero counts only if its width is under a fifth of its energy, and this one's width is 2.84 eV. The lowest zero that is sharp, or has little loss, is the plasmon at 10.88 eV. By axis, the lowest plasmons are: none under 8 eV (a zero at 3.90 eV is too damped) across c and 5.89 eV (a zero at 0.15 eV is too damped) along c.", "Up to 8 eV, the mean ε₂ of the transitions between bands has a local peak of 5.0 at 4.1 eV. For light polarised across c, the ε₂ of the transitions between bands is already over 1 at 0.3 eV, the lowest energy that is looked at, so no onset is given. A clear window, in which it stays under 1 just above the plasmon, is looked for only where the plasmon lies under 5 eV.", "At 633 nm, by axis, ε is −2.3 + 14i across c and 2.7 + 7.3i along c. Depending on the polarisation, it reflects 51% across c and 32% along c, a contrast of 20 points by the unrounded values.", "Between 0.5 and 5 eV, a small sphere of it in water absorbs with its most prominent peak at 3.60 eV, where its cross-section for each volume is 73 μm² per μm³ and ε is −1.9 + 3.4i for the polarisation that absorbs most. The sphere's plasmon needs ε₁ near −3.5 and a small ε₂.", "From 0.90 eV to 3.90 eV, ε₁ is negative for one polarisation and positive for another, and that is the widest of several such stretches. But to count as hyperbolic it has to be larger in size than ε₂ in both, and no such range is 0.05 eV wide. Within that stretch it comes nearest at 3.21 eV, where ε is −3.4 + 5.2i across c and 3.7 + 5.6i along c."]}, "run_times": {"this_property": ["r²SCAN+rVV10 single point with independent-particle optics (4 atoms, 512 k-points, 72 bands, k·p interpolation between the k-points): 52 s on 4 vCPUs (AMD EPYC)."]}}